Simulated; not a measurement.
{"formula": "Sr2CoWO6", "space_group": "P2_1/c", "property": "surface energy and band edges", "of": {"face": "(0 1 0)", "termination": "O, with O at 0.27 Å beneath it as cut"}, "method": {"name": "r²SCAN+U (U = 2.3 eV on Co and 3 eV on W) on a slab, with HSE06 for the band edges that are marked so", "program": "dft", "known_error": "Magnets with a gap are untested, and on ten faces of other crystals ionisation energies were on average 0.8 eV too low in r²SCAN and 0.4 eV off in HSE06, and up to 1.7 and 1.1 too low. No slab in those tests had a U."}, "notes": ["The slab was started in the crystal's magnetic order, and no other was tried at the face.", "The band edges are the crystal's own, and leave out the face's states in the gap.", "The moments are sizes, for each element's outermost atoms, however deep those lie. Each is within a sphere whose radius is about 0.4 of its atom's shortest bond, so a change in that bond at the face changes the value by that alone.", "The cut isn't flat, but goes round some atoms.", "The cut breaks 26.9 Sr–O (2.56 to 3.15 Å) and 9.0 Co–O (2.09 to 2.10 Å) bonds per nm², for the two new faces together.", "The slab is bare and stoichiometric. A learned potential (PET-OMat) chose its cut and starting positions, from which r²SCAN+U relaxed it, with its middle held. A reconstruction may have been missed.", "The values leave out spin–orbit coupling.", "The remaining notes are on the crystal's structure and ground state.", "In our tests on oxides, the gap in r²SCAN with a U missed measured ones by 0.5 eV on average, and was about as often too wide as too narrow.", "r²SCAN+U can choose the wrong magnetic order, or give one to a crystal that really has none."], "caution": "Some of these results are doubtful; see the notes after them.", "structure": {"cell": {"a": 5.621, "b": 5.612, "c": 9.708, "beta": 125.27}, "sites": [["Sr", "4e", 0.253, 0.0199, 0.7499], ["Co", "2a", 0, 0, 0], ["W", "2d", 0.5, 0, 0.5], ["O", "4e", 0.208, 0.0077, 0.2609], ["O", "4e", 0.2645, 0.7162, 0.0266], ["O", "4e", 0.3146, 0.2363, 0.0284]], "relaxed_in": "r²SCAN+U (U = 2.3 eV on Co and 3 eV on W)", "starting_structure": "a measured one from the Crystallography Open Database", "slab": {"atoms": 120, "thickness_A": 16.8, "surface_cell": {"a": 9.71, "b": 9.73, "gamma": 109.3}}}, "values": {"surface_energy_J_per_m2": 1.09, "ionisation_energy_eV": 6.02, "electron_affinity_eV": 3.38, "ionisation_energy_hse06_eV": 6.47, "electron_affinity_hse06_eV": 3.12, "gap_at_face_eV": 2.44, "filled_surface_states_above_valence_top_eV": 0.21, "tensile_surface_stress_averaged_over_directions_N_per_m": 0.2, "outer_atoms_move_out_from_slab_middle_A": {"O": -0.16}, "moment_within_spheres_of_topmost_atoms_μB": {"Co": 2.46}, "their_moment_within_spheres_in_the_crystal_μB": {"Co": 2.62}}, "ground_state": {"method": "r²SCAN+U", "program": "dft", "energy_above_hull_meV_per_atom": 0, "magnetic_order": "antiferromagnetic"}, "notes_on_the_results": {"notes": ["In HSE06 the crystal and the slab may have their open shells in different states, so its band edges are less sure.", "The surface stress isn't converged with thickness: a thinner slab gives -0.2 N/m.", "In the slab's middle, the orbitals that have a U started from the crystal's own filling. Near its faces they went on from a thinner slab's, which had started from that too. The free atoms were slightly shaken. Some or all of the outer Co ions ended in another filling than the crystal's. The outer ions' other fillings weren't searched, and one may lie lower."]}, "run_times": {"this_property": ["The learned potential PET-OMat, first guess at the structure, which DFT may not use (40 atoms): 10 s on 4 vCPUs (Intel Xeon).", "The learned potential PET-OMat, screening and relaxations of candidate slabs, 5 runs: from 91 s (at most 96 atoms, 1 face) to 18 min (at most 200 atoms, 9 faces) on 16 vCPUs, summing to 26 min.", "r²SCAN+U relaxation in a fixed cell, 11 runs (spin-polarised): from 1.8 min (40 atoms, 40 k-points, 5 steps) to 12 min (80 atoms, 6 k-points, cell with vacuum, 9 steps) on 16 vCPUs (Intel Xeon), summing to 67 min.", "r²SCAN+U single point, 16 runs (spin-polarised): from 20 s (40 atoms, 45 k-points) to 10 min (120 atoms, 8 k-points, cell with vacuum) on 16 vCPUs (Intel Xeon), summing to 59 min.", "r²SCAN+U single point with band energies, 5 runs (spin-polarised): from 22 s (40 atoms, 18 k-points, bands at 1 k-point) to 25 min (120 atoms, 8 k-points, bands at 22 k-points, cell with vacuum) on 16 vCPUs, summing to 62 min.", "HSE06 single point with band energies (40 atoms, 18 k-points, bands at 3 k-points, spin-polarised): 2.0 min on 32 vCPUs (AMD EPYC).", "HSE06 single point, 3 runs (80 atoms, spin-polarised, cell with vacuum): from 97 min (3 k-points) to 6.1 h (6 k-points) on 32 vCPUs, summing to 14 h.", "HSE06 single point, with its SCF unconverged, 2 runs (80 atoms, spin-polarised, cell with vacuum): 13 min (3 k-points) and 14 min (6 k-points) on 32 vCPUs.", "HSE06 single point, unfinished (80 atoms, 6 k-points, spin-polarised, cell with vacuum): 8.3 h on 32 vCPUs (Intel Xeon).", "Together these used 773 vCPU-hours.", "These runs were for 4 cuts of its faces together."]}}